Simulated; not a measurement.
{"formula": "Li2PdO2", "space_group": "Immm", "property": "point defect", "of": {"defect": "C on O's site"}, "method": {"name": "r²SCAN supercell at one k-point, searched from several starting structures in PBEsol, corrected for its size, and set against HSE06's band edges", "program": "VASP 6.6.1, with our DFT code for the band edges and the permittivity, and pydefect 0.10.1 for the correction", "known_error": "Twenty-four acceptors' levels were 0.26 eV from measured ones on average, and mostly too deep; formation energies were 0.5 eV off for Schottky and Frenkel pairs, nearly all in halides, and a like calculation of neutral oxygen vacancies was 0.8 eV off."}, "notes": ["Charges from 0 to −2 were calculated, in a supercell of 80 atoms whose images lie 9.6 Å apart. There, at one mean-value k-point, away from Γ, VASP relaxed ten defect structures with PBEsol, and then, with r²SCAN, the best at each charge that the defect held. A relaxation stops, often at its first step in the second functional, once it is predicted to gain under 4 meV more in the first or 8 meV in the second, and that gain is counted. One that runs out of steps may have up to 50 meV left. The size correction (after Kumagai and Oba) uses a static permittivity of 5.7 to 14.4 by axis.", "O₂ is taken as no richer than at 1000 K and 1 bar, and all else is at 0 K.", "The remaining notes are on the crystal's structure and ground state.", "In our tests on compounds of Rh, Ir, Pd, Pt or Au with oxygen or a halogen, the gap in r²SCAN was typically 30 to 50% narrower than HSE06's, which may itself be too wide."], "caution": "Some of these results are doubtful; see the notes after them.", "structure": {"cell": {"a": 2.991, "b": 3.743, "c": 9.203}, "sites": [["Li", "4i", 0, 0, 0.2992], ["Pd", "2a", 0, 0, 0], ["O", "4j", 0.5, 0, 0.1509]], "relaxed_in": "r²SCAN", "starting_structure": "a measured one from the Crystallography Open Database"}, "values": {"host_band_gap_eV": 3.2, "stable_charges": [0], "further_charges_may_be_stable": true, "transition_levels": [], "formation_energy_with_fermi_level_at_valence_band_top_eV": {"0": 5.67, "-1": 9.34}, "formation_energy_with_fermi_level_in_mid_gap_eV": 5.67, "growth_for_these_energies": {"favours_the_defect": "most", "chemical_potentials_from_elements_at_0_K_eV": {"C": -3.12, "O": -1.54}, "in_equilibrium_with": ["elemental Pd", "solid Li₂O from the Materials Project", "solid Li₂CO₃ from the Materials Project"]}}, "ground_state": {"method": "r²SCAN", "program": "our DFT code", "energy_above_hull_meV_per_atom": 0, "magnetic_order": "none"}, "notes_on_the_results": {"notes": ["Aligned by the mean electrostatic potential, HSE06's valence-band top lies 0.96 eV below r²SCAN's, and its conduction-band bottom 0.66 eV above r²SCAN's, whose gap is 1.57 eV with the supercell's settings. Unless it is said below, a deep level stays put while those edges move, so its depth changes by that edge's shift.", "The defect is neutral at every Fermi level, with no level in the gap. No negative state was found to be stable in the gap (though the crossing (0/−1) lies only 0.48 eV inside the conduction band).", "At a charge of 0, it has 1 O at 1.24 Å and 2 Pd at 1.82 Å, where O had 4 Li at 1.93 to 2.02 Å and 2 Pd at 2.04 Å (of which 4 Li are now 3.31 to 4.20 Å away), and lies 2.3 Å off the site, and one O atom has moved 0.7 Å away from the defect's site.", "No run was made at a positive charge, since the search stops where PBEsol shows no level of the defect's own for more holes, so such a state isn't ruled out.", "With the Fermi level at the valence-band top, the formation energy is 13.90 eV at a charge of −2. By these runs that charge is never stable, and in a larger cell the defect may not keep it.", "At a charge of 0 it has moved so far that it is really an interstitial beside a vacancy. Only the nearest neighbours are listed, so longer bonds may be left out. In such a compound of Pd, HSE06's gap may be too wide as well as too narrow, and the levels' depths err with it. The edges' error also passes into the formation energies of charged states, and of those with a shallow or localised carrier."]}, "run_times": {"this_property": ["Our DFT code, r²SCAN single point (5 atoms, 200 k-points): 5 s on 4 vCPUs (AMD EPYC).", "Our DFT code, HSE06 single point with band energies (5 atoms, 243 k-points, bands at 6 k-points): 20 s on 16 vCPUs (AMD EPYC).", "Our DFT code, r²SCAN single point with band energies (5 atoms, 384 k-points, bands at 4 k-points): 7 s on 4 vCPUs (AMD EPYC).", "Our DFT code, r²SCAN DFPT Γ-point phonons, permittivity and Born charges with their ground state (5 atoms, 320 k-points, further k-points of its own for the field's response): 16 s on 16 vCPUs (AMD EPYC).", "pydefect, finite-size charge corrections, 9 runs: 2 to 3 s each on 4 vCPUs, summing to 24 s.", "Its runs, timed or not, include those on the perfect crystal, and any on an element, but not those behind its hull of competing phases."]}}